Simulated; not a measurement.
{"film": "amorphous Ga–Zn oxide (Ga:Zn = 2:1)", "defect": "one N in place of an O", "series": "N atoms in place of O in amorphous Ga–Zn oxide (Ga:Zn = 2:1), from site to site", "method": "Plane-wave PAW DFT in our DFT code, at the one k-point (¼, ¼, ¼) and at the film's own fixed lattice. r²SCAN found the structures, with the middle of a smooth cutoff at 330 eV in the searches and then at 540 eV. HSE06, DD-PBE0 and HISS are single points at those structures, at 510 eV. DD-PBE0 has 1/ε∞ = 0.313 of exact exchange, by the film's calculated ε∞, and HISS is a double range-separated hybrid. An even number of electrons was relaxed without spin, and then tested for a lower magnetic state in r²SCAN, but not in the hybrids. \"HSE06, relaxed\" is no single point, but has each structure converged again in HSE06. At each charge DFT relaxed starting structures about the site. Where a first round of those gave a form of the wanted sort, with an even number of electrons, a learned potential proposed more. The lowest form of that sort was taken, which needn't be the lowest in the cell. Where hops were searched, it then settled, step by step, into any lower minimum that it reaches with its charge kept, either over less than 0.2 eV or, if that minimum is no hop away, by a way no higher than its lowest hop. The film wasn't annealed about it. At −1 it's the ion N³⁻ at the chosen O's site, or within 2.5 Å of it. At 0 that N has one hole, and at +1 it's bonded to a neighbouring O, wherever the two then lie. A lone N with two holes, or one that is bonded to several O, wasn't searched. A single hole counts as trapped if two atoms have at least 0.45 of its spin in r²SCAN, by Hirshfeld's moments. r²SCAN tends to spread a hole, and to distort the film too little about it. It may find none where a hybrid would, and the hybrids' single points may bind one too weakly. That, or a missed form, would make the correlation energy U too low. A formation energy has the Fermi level at the same method's conduction edge, counts N from ½N₂ and O from ½O₂ at rest, and has Kumagai and Oba's correction for a charge's images. A level (q/q′) is the Fermi level at which those charges' lowest forms tie. Unless they say otherwise, levels are counted from the same method's conduction edge in the perfect cell, with its atoms at rest, so a positive one is in the band. The valence edge is that cell's highest filled level, and a level under it means that the holes would rather be in the band. Two charges' forms may lie at different places, and what is calculated from both then includes the energy of that move. The edges are from a 2×2×2 mesh through Γ. Electrons that spread over more than a quarter of the atoms are the band's, and give no value. Atoms' charges and spins, lengths and harmonic wavenumbers are r²SCAN's, the last with all but the defect's own atoms held. A free energy adds the ideal gases, those atoms' modes and an O₂'s spin states, less the chosen O's three modes for each O of the film that those atoms include or replace, and no other change in the film's vibrations or edges. To see whether the glass itself had relaxed, each of r²SCAN's forms was undone and relaxed, which can miss a gain. A form one hop away wasn't, and may include one. It's the end of a hop that was recorded, and others may end lower. In, Ga and Zn count as bonded to O, F or N within 2.65, 2.35 and 2.5 Å, and to Cl within 0.35 more. Two anions are bonded within 2.1 Å, or 2.3 with Cl. A metal's count of O leaves out an added O₂. Its bond to O is broken or made if it passes that length by 0.15 Å on both sides. Coordinates are in Å from the middle of the defect's anions, or from the O that has most of a lone hole, as are a form's distances to the chosen site and to other forms. The film's change leaves out any atom that is added or taken out, with its bonds.", "film's_making": "The film is modelled by 8 cubic, periodic and stoichiometric cells of 168 atoms, with no surface and no hydrogen of their own. A learned potential cooled each from a melt, at 10 K/ps from 1,900 to 700 K, at no pressure. r²SCAN relaxed the cells to zero pressure, though a cube keeps a shear stress of about 1 GPa, and aged them: it put a vacancy (neutral, and +2) or a proton at each O, or a hydride beside each metal atom, relaxed, undid that and relaxed again, and kept any form that was over 0.04 eV lower with no O–O or metal–metal bond. A wider search can still find lower ones. A sputtered or ALD film isn't made so, and its structure may differ.", "known_errors": "At 30 sites of ten such defects in three compositions, r²SCAN's search was repeated with up to twice the starts and other random shakes. Of their 55 forms, 51 kept their energy within 0.05 eV. The other four differed by 0.3 to 0.5 eV (20 to 35% of r²SCAN's mean gap), two each way, so a search can miss a lower form. In cells four times as large, relaxed again in r²SCAN at the lower cutoff and with no new search, 55 formation energies moved by 0.13 eV, and 39 levels by 0.12 (root mean squares; both about 9% of that gap). Those of charged added O, of two holes and of two trapped electrons moved by up to 0.5. At the same structures, 16 r²SCAN levels differed in VASP by 0.04 eV, and 47 formation energies by 0.08 (root mean squares; 3 and 6% of that gap). From each method's conduction edge, 27 two-electron levels of added O, and of N, F or Cl in an O's place, lay on average 0.60 eV higher in r²SCAN than in the RPA with G₀W₀'s edge, and 0.42 higher in HSE06 (20 and 14% of G₀W₀'s gap). DD-PBE0's and HISS's differed from the RPA's by 2 and 4% of it (root mean squares).", "lab_check": "No energy or level of this defect in an amorphous film was compared with a measurement, so those and their trends with composition are unchecked. In crystals, the enthalpies of making Zn₃N₂, GaN and InN from their metals' oxides and N₂, with O₂ given off, were compared with measured ones, at 298 K and with r²SCAN's harmonic modes. HSE06's were 8% too low (0.39 eV for each N; a root mean square), which misses our bar of 0.2 eV, DD-PBE0's 8%, r²SCAN's 6% and HISS's 3%. HSE06's changes between metals were off by 22% of the measured changes, within our bar of 50%. In crystalline ZnO, the (0/−1) level's depth under the conduction edge was compared with a measured optical threshold. HSE06's was 45% too shallow (0.95 eV), which misses our bar of 0.3 eV, r²SCAN's 72%, DD-PBE0's 30% and HISS's 27%, though a threshold can overstate a level's depth. There HSE06 puts most of the neutral form's hole on N, as is observed. The level's change between oxides is unchecked. HSE06's gap of amorphous InGaZnO₄ is 21% under measured ones, and DD-PBE0's and HISS's are 8 to 9% over.", "cell": {"atoms": "Ga48 Zn24 O96", "side_Å": 12.69, "film's_density_g/cm³": 5.08}, "site": "cell 3, site 167 (Ga3), an O that was chosen at random, apart from its cell's others", "that_O_in_the_perfect_film": {"its_metals_(and_how_many_O_each_has)": "Ga at 1.84 Å (4 O), Ga at 1.86 Å (4 O), Ga at 1.89 Å (5 O)", "Bader_charge_e": -1.33, "electron's_potential_energy_over_the_mean_at_O_eV": -0.31, "atoms_within_3.5_Å_of_it_xyz": "O 0.00 0.00 0.00; Ga -1.20 1.29 -0.54; Ga 0.35 -0.33 1.80; Ga 0.88 -0.97 -1.36; O 0.90 -2.66 -0.51; O 0.31 1.39 2.48; O -0.18 2.54 -1.45; O 2.81 -0.63 -0.83; O -2.02 0.73 -2.11; O 1.06 0.23 -2.84; O 1.99 -1.09 2.07; O -0.84 -1.44 2.62; O -0.51 -1.82 -2.50; O -2.23 2.11 0.72; Zn -0.37 1.52 -3.11"}, "cell's_gap_eV": {"r²SCAN": 1.63, "HSE06": 2.83, "DD-PBE0": 4.18, "HISS": 3.8, "HSE06, relaxed": 2.89}, "calculated_static_permittivity_in_the_correction": 10.4, "charges": [{"charge": "+1", "starting_structures": "33, of which 2 shared their charge with a band, or had no bond to hold it", "it_is": "N bonded to an O", "bonds": ["O–N at 1.490 Å"], "its_anions": [{"atom": "O", "its_metals_(and_how_many_O_each_has)": "Zn at 2.10 Å (3 O), Zn at 2.14 Å (4 O)", "Bader_charge_e": -0.82}, {"atom": "N", "its_metals_(and_how_many_O_each_has)": "Ga at 1.93 Å (3 O), Ga at 1.93 Å (3 O), Ga at 1.94 Å (3 O)", "Bader_charge_e": -0.98}], "from_the_chosen_site_Å": 1.2, "film's_change": {"furthest_move": "O by 2.96 Å", "move_over_0.5_Å": "5 O, 3 Zn and 2 Ga", "bonds_broken": "2 Ga–O and 4 Zn–O", "bonds_made": "2 Ga–O and 2 Zn–O"}, "atoms_within_3.5_Å_xyz": "O -0.48 -0.57 0.05; N 0.48 0.57 -0.05; Ga 1.17 0.70 1.75; Ga 1.78 0.07 -1.39; Ga -0.50 2.09 -0.71; Zn -1.76 -0.41 1.76; Zn -0.11 -2.31 -1.06; O 1.74 -1.77 -1.14; O 0.01 -0.41 2.77; O -1.41 1.56 -2.20; O -3.08 0.82 0.01; O 2.78 -0.06 1.90; O 1.29 0.57 -3.10; Zn 0.81 -2.23 2.45; O 1.02 2.47 2.17; O -1.55 3.06 0.44", "its_own_atoms'_wavenumbers_cm⁻¹": [833, 682, 658, 400, 329, 248], "formation_energy_eV": {"r²SCAN": 5.93, "HSE06": 6.04, "DD-PBE0": 6.59, "HISS": 6.51, "HSE06, relaxed": 6.05}, "of_which_the_images'_correction_in_r²SCAN_eV": 0.13, "to_add_for_a_free_energy_eV": {"against": "1 bar of N₂ and 0.2 bar of O₂"}}, {"charge": "0", "starting_structures": "8, of which 1 shared their charge with a band, or had no bond to hold it", "its_anions": [{"atom": "N", "its_metals_(and_how_many_O_each_has)": "Ga at 1.89 Å (3 O), Ga at 1.90 Å (3 O), Ga at 1.93 Å (4 O)", "Bader_charge_e": -1.17, "spin": 0.79}], "atoms_with_at_least_0.1_of_the_hole's_spin": [{"atom": "N", "its_metals_(and_how_many_O_each_has)": "Ga at 1.89 Å (3 O), Ga at 1.90 Å (3 O), Ga at 1.93 Å (4 O)", "Bader_charge_e": -1.17, "spin": 0.79, "is_the_defect's_own_atom": true}], "from_the_chosen_site_Å": 0.03, "film's_change": {"furthest_move": "O by 0.08 Å"}, "atoms_within_3.5_Å_xyz": "N 0.00 0.00 0.00; Ga -1.24 1.31 -0.56; Ga 0.39 -0.30 1.84; Ga 0.91 -0.97 -1.39; O 0.95 -2.68 -0.58; O 0.36 1.43 2.52; O -0.16 2.54 -1.46; O 2.84 -0.62 -0.84; O -2.04 0.79 -2.16; O 1.10 0.23 -2.88; O -0.82 -1.42 2.66; O 2.00 -1.10 2.13; O -0.51 -1.80 -2.51; O -2.26 2.18 0.68; Zn -0.34 1.52 -3.13", "formation_energy_eV": {"r²SCAN": 4.48, "HSE06": 4.56, "DD-PBE0": 4.56, "HISS": 4.61, "HSE06, relaxed": 4.56}}, {"charge": "−1", "starting_structures": "23", "it_is": "a nitride ion", "its_anions": [{"atom": "N", "its_metals_(and_how_many_O_each_has)": "Ga at 1.85 Å (3 O), Ga at 1.85 Å (3 O), Ga at 1.89 Å (4 O), Zn at 2.43 Å (4 O)", "Bader_charge_e": -1.64}], "from_the_chosen_site_Å": 0.36, "film's_change": {"furthest_move": "Zn by 0.89 Å", "move_over_0.5_Å": "1 Zn", "bonds_broken": "1 Zn–O", "bonds_made": "1 Zn–O"}, "atoms_within_3.5_Å_xyz": "N 0.00 0.00 0.00; Ga -1.35 1.12 -0.58; Ga -0.04 -0.48 1.78; Ga 0.49 -1.19 -1.38; Zn 2.36 0.29 0.48; O 2.48 -1.07 -0.88; O 0.03 1.24 2.56; O 1.72 -1.13 2.01; O -0.50 2.44 -1.61; O 0.75 -0.01 -2.91; O 0.53 -2.94 -0.57; O -2.26 0.53 -2.12; Ga 0.78 2.68 1.66; O -2.53 1.95 0.58; O 2.26 2.33 0.56; O -1.13 -1.65 2.66; O -0.86 -2.03 -2.55; Zn -0.66 1.30 -3.18", "its_own_atoms'_wavenumbers_cm⁻¹": [788, 721, 313], "highest_filled_Kohn–Sham_level,_where_it's_over_the_valence_edge_and_lies_at_the_defect,_from_the_conduction_edge_eV": {"r²SCAN": -1.34, "HSE06": -2.32, "DD-PBE0": -3.59, "HISS": -3.15, "HSE06, relaxed": -2.36}, "formation_energy_eV": {"r²SCAN": 3.69, "HSE06": 3.45, "DD-PBE0": 2.96, "HISS": 3.3, "HSE06, relaxed": 3.42}, "of_which_the_images'_correction_in_r²SCAN_eV": 0.14, "to_add_for_a_free_energy_eV": {"against": "1 bar of N₂ and 0.2 bar of O₂", "100 °C": -0.05}}], "between_the_charges'_forms_in_r²SCAN_Å": {"+1 and 0": 1.2, "+1 and −1": 1.5, "0 and −1": 0.4}, "levels_from_the_conduction_edge_eV": {"(+1/−1)": {"r²SCAN": -1.12, "HSE06": -1.29, "DD-PBE0": -1.81, "HISS": -1.61, "HSE06, relaxed": -1.32}, "(+1/0)": {"r²SCAN": -1.46, "HSE06": -1.48, "DD-PBE0": -2.02, "HISS": -1.9, "HSE06, relaxed": -1.5}, "(0/−1)": {"r²SCAN": -0.78, "HSE06": -1.11, "DD-PBE0": -1.6, "HISS": -1.32, "HSE06, relaxed": -1.14}}, "those_levels_over_the_valence_edge_eV": {"(+1/−1)": {"r²SCAN": 0.51, "HSE06": 1.54, "DD-PBE0": 2.36, "HISS": 2.19, "HSE06, relaxed": 1.58}, "(+1/0)": {"r²SCAN": 0.18, "HSE06": 1.35, "DD-PBE0": 2.15, "HISS": 1.91, "HSE06, relaxed": 1.4}, "(0/−1)": {"r²SCAN": 0.85, "HSE06": 1.72, "DD-PBE0": 2.58, "HISS": 2.48, "HSE06, relaxed": 1.76}}, "correlation_energy_U,_the_second_electron's_level_less_the_first's_eV": {"r²SCAN": 0.67, "HSE06": 0.37, "DD-PBE0": 0.42, "HISS": 0.58, "HSE06, relaxed": 0.36}, "stablest_of_these_charges_at_the_conduction_edge,_before_any_hop": {"r²SCAN": "−1", "HSE06": "−1", "DD-PBE0": "−1", "HISS": "−1", "HSE06, relaxed": "−1"}, "those_methods_agree_on_it": true, "formation_energy_of_this_site's_bare_vacancy,_before_any_settling_elsewhere,_by_charge_eV": {"+2": {"r²SCAN": 5.4, "HSE06": 5.73, "DD-PBE0": 6.93, "HISS": 6.88, "HSE06, relaxed": 5.77}, "0": {"r²SCAN": 4.63, "HSE06": 4.5, "DD-PBE0": 4.67, "HISS": 5.03, "HSE06, relaxed": 4.49}}, "energy_of_filling_it_from_½N₂,_with_electrons_at_the_conduction_edge_eV": {"from charge 0 to −1": {"r²SCAN": -0.93, "HSE06": -1.05, "DD-PBE0": -1.71, "HISS": -1.73, "HSE06, relaxed": -1.07}, "from charge +2 to −1": {"r²SCAN": -1.71, "HSE06": -2.27, "DD-PBE0": -3.97, "HISS": -3.58, "HSE06, relaxed": -2.34}}, "note_on_the_runs": "A run of rough relaxations has up to four, with the time of all and the steps of the longest.", "run_times": ["rough r²SCAN relaxations of a search, in our DFT code, 34 runs (168 atoms): 66 to 1,107 s each on 4 vCPUs (AMD EPYC, Intel Xeon).", "relaxations with a learned potential, and not DFT, 2 runs (168 atoms): 8 s each on one shared H100.", "r²SCAN relaxation and single point, in our DFT code, 4 runs (168 atoms): 225 to 679 s each on 8 vCPUs (AMD EPYC, Intel Xeon).", "single points in HSE06, DD-PBE0, HISS, with the search for lower states, in our DFT code, 4 runs (168 atoms): 39 to 87 s each on one H100.", "HSE06 relaxation and single point, in our DFT code, 4 runs (168 atoms): 20 to 42 s each on one H100.", "r²SCAN force constants by finite differences, in our DFT code, 3 runs (168 atoms): 186 to 393 s each on 8 vCPUs (AMD EPYC).", "the molecule N₂ in each method, with its modes, in our DFT code (2 atoms): 212 s on 8 vCPUs (Intel Xeon).", "the molecule O₂ in each method, in our DFT code (2 atoms): 43 s on one H200.", "single points in r²SCAN, HSE06, DD-PBE0, HISS, with the search for lower states, in our DFT code (168 atoms): 125 s on one H100.", "single points in HSE06, with the search for lower states, in our DFT code (168 atoms): 35 s on one H100."]}